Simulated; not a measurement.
{"formula": "Rb4Mn3F10", "space_group": "I4/mmm", "property": "band gap", "method": {"name": "HSE06, without phonons or spin–orbit coupling", "program": "dft", "known_error": "We have no test on such salts of divalent manganese, and in our tests on ten ionic halides without moments, to which it gave 4 to 6 eV, HSE06 was 1.1 to 2.6 eV narrower than the measured band gap."}, "notes": ["Whether the gap is direct is judged in the zone of the magnetic cell, which is twice as large as the crystal's primitive cell and folds its bands.", "Excitations within a partly filled d shell can absorb light far below this gap.", "The remaining notes are on the crystal's structure and ground state.", "r²SCAN+U can choose the wrong magnetic order, or give one to a crystal that really has none."], "values": {"band_gap_eV": 5.19, "gap_type": "indirect", "least_direct_gap_eV": 5.29, "sizes_of_the_largest_moments_within_atomic_spheres_μB": {"Mn": 4.27}}, "structure": {"cell": {"a": 4.243, "c": 30.788}, "sites": [["Rb", "4e", 0, 0, 0.2969], ["Rb", "4e", 0, 0, 0.4315], ["Mn", "2a", 0, 0, 0], ["Mn", "4e", 0, 0, 0.1383], ["F", "4c", 0, 0.5, 0], ["F", "4e", 0, 0, 0.069], ["F", "4e", 0, 0, 0.2065], ["F", "8g", 0, 0.5, 0.1374]], "relaxed_in": "r²SCAN+U (U = 1.7 eV on Mn)", "starting_structure": "a calculated one from the Alexandria database"}, "ground_state": {"method": "r²SCAN+U", "program": "dft", "energy_above_hull_meV_per_atom": 0, "band_gap_eV": 4.17, "magnetic_order": "antiferromagnetic"}, "run_times": {"this_property": ["HSE06 single point with band energies (34 atoms, 15 k-points, bands at 6 k-points, spin-polarised): 59 s on 32 vCPUs (AMD EPYC)."]}}